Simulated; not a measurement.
{"material": "amorphous Si₀.₆Y₀.₄O₁.₈ on 3C-SiC", "family": "amorphous insulators on silicon, germanium and other cubic channels", "design": {"channel": "3C-SiC", "host": "Si", "guest": "Y", "share": 0.4, "nitrogen": 0}, "what": "one periodic stack of amorphous Si₀.₆Y₀.₄O₁.₈ and 3C-SiC(001), with two interfaces", "formula": "Y12C60O74Si88", "method": "A stack is periodic, with two abrupt interfaces on 3C-SiC(001), and has no native oxide, interlayer, hydrogen or fixed charge. Both of the channel's faces end in Si. The insulator has just enough extra anions to take the electrons of the faces' cut bonds. The insulator was melted and quenched between the faces by the learned potential PET-MAD, with every mass set to 25 u, under restraints that keep the channel whole, its back bonds free of anions, the anions apart and the film unpolarised. Then r²SCAN relaxed it for up to about eight steps at one k-point, with the channel's inner planes held, and lined up the two sides by the potentials at their atoms. The insulator's edges are medians over 6 cells of the glass alone, which PET-MAD quenched and r²SCAN relaxed. They are from PBE0 with 1/ε∞ of exact exchange, in one snapshot of PET-MAD's zero-point and 300 K vibrations. The channel's edges are HSE06's at r²SCAN's lattice, with the valence edge raised as spin–orbit coupling raises r²SCAN's. The code is our DFT code, but for the channel's lattice and spin–orbit shift and the glass's ε∞, which are VASP's.", "check_against_measurements": {"summary": "This method failed its check, against internal photoemission from one group on 12 channels and photoemission from seven groups on silicon. Between channels, a change in the insulator's conduction edge over the channel's valence edge was 0.68 eV off (root mean square), where 0.5 was allowed and predicting no change gives 0.70. A change of insulator was 0.69 eV off for electrons, against 0.64, and 0.87 for holes, against 0.92. Without silica, both were about twice as far off as predicting no change. Against internal photoemission, the conduction edges of insulators other than silica lay 0.5 eV too low on silicon, on average, and 0.5 eV too high on germanium. Barriers for holes were 0.7 eV too high on average, and Al₂O₃'s and HfO₂'s on silicon 0.9 to 2.3 eV too high. Nine of the alloy channels weren't compared, SiGe among them. The channel's gap, which the barrier for electrons subtracts, is unchecked, as are the density, the permittivity and the bonds.", "properties": {}}, "caveats": ["The potential feels no long-range field, and it sets where the ions near the interface end up, and so the interface's dipole. Melting eight pairs again in r²SCAN moved their mean barriers by up to 0.7 eV, and the standard errors leave that out.", "A stack has a gap if r²SCAN gives it over 0.3 eV at its one k-point. The others are averaged in, and the mean is unsound if they are the majority.", "By our own rule, a cell is partly crystallised if its cations' strongest Bragg peak is over half a perfect crystal's. Glassy ones have 0.15 to 0.4 of it, and some lie between.", "The hybrid's gaps of these glasses can miss those of real films by about 2 eV either way. Silica's is 9.9 eV against a measured 8.9 (Afanas'ev and Stesmans, 2000)."], "against_photoemission": "This very pair wasn't compared. In the check's SiO₂ on 3C-SiC, the insulator's conduction edge over the channel's valence edge is within 0.1 eV of one group's measured value, and the barrier for holes is 1.09 eV above what follows from that group's gap of the insulator. This design may miss by another amount.", "this_stack": {"electron_barrier_ev": 3.213, "hole_barrier_ev": 2.174, "r2scan_gap_at_one_k_point_ev": 2.706}, "mean_of_all_stacks": {"electron_barrier_ev": 3.147, "hole_barrier_ev": 2.241, "percent_with_a_gap": 100.0}, "partly_crystallised": false, "strongest_bragg_peak_of_the_cations": 0.286, "mean_atom_of_the_channel_faces": {"bonds_to_insulator_anions": 2.0, "bonds_to_insulator_cations": 0.0, "bonds_along_the_face": 0.0, "share_with_under_four_bonds": 0.0}, "largest_force_left_ev_angstrom": 0.081, "quench_ps": 13.8, "structure_from_learned_potential": {"lattice_angstrom": [[8.708, 4.354, 0.0], [-4.354, 8.708, 0.0], [0.0, 0.0, 30.424]], "sites_fractional": [["Si", 0.0063, 0.0005, 0.429], ["Si", 0.3025, 0.0995, 0.4285], ["Si", 0.1962, 0.4009, 0.4274], ["Si", 0.4897, 0.4986, 0.4273], ["Si", 0.4287, 0.8135, 0.432], ["Si", 0.7158, 0.9051, 0.4265], ["Si", 0.598, 0.1997, 0.4274], ["Si", 0.8945, 0.298, 0.4276], ["Si", 0.7744, 0.5931, 0.425], ["Si", 0.0669, 0.6789, 0.4356], ["C", 0.2481, 0.2499, 0.3939], ["C", 0.356, 0.9504, 0.3942], ["C", 0.4483, 0.6548, 0.3947], ["C", 0.5456, 0.3496, 0.393], ["C", 0.6537, 0.0521, 0.3925], ["C", 0.749, 0.7498, 0.3917], ["C", 0.843, 0.4466, 0.3924], ["C", 0.952, 0.1496, 0.3938], ["C", 0.0516, 0.8415, 0.3978], ["C", 0.1416, 0.551, 0.3947], ["Si", 0.1002, 0.1998, 0.3575], ["Si", 0.2029, 0.8956, 0.3598], ["Si", 0.2964, 0.6037, 0.359], ["Si", 0.3975, 0.2994, 0.3573], ["Si", 0.5019, 0.0007, 0.3573], ["Si", 0.5972, 0.7008, 0.3569], ["Si", 0.6954, 0.3977, 0.3567], ["Si", 0.8018, 0.101, 0.3571], ["Si", 0.9021, 0.7981, 0.3579], ["Si", 0.9961, 0.4992, 0.3573], ["C", 0.15, 0.05, 0.322], ["C", 0.45, 0.15, 0.322], ["C", 0.35, 0.45, 0.322], ["C", 0.65, 0.55, 0.322], ["C", 0.55, 0.85, 0.322], ["C", 0.85, 0.95, 0.322], ["C", 0.75, 0.25, 0.322], ["C", 0.05, 0.35, 0.322], ["C", 0.95, 0.65, 0.322], ["C", 0.25, 0.75, 0.322], ["Si", 0.0, 0.0, 0.2862], ["Si", 0.3, 0.1, 0.2862], ["Si", 0.2, 0.4, 0.2862], ["Si", 0.5, 0.5, 0.2862], ["Si", 0.4, 0.8, 0.2862], ["Si", 0.7, 0.9, 0.2862], ["Si", 0.6, 0.2, 0.2862], ["Si", 0.9, 0.3, 0.2862], ["Si", 0.8, 0.6, 0.2862], ["Si", 0.1, 0.7, 0.2862], ["C", 0.25, 0.25, 0.2505], ["C", 0.35, 0.95, 0.2505], ["C", 0.45, 0.65, 0.2505], ["C", 0.55, 0.35, 0.2505], ["C", 0.65, 0.05, 0.2505], ["C", 0.75, 0.75, 0.2505], ["C", 0.85, 0.45, 0.2505], ["C", 0.95, 0.15, 0.2505], ["C", 0.05, 0.85, 0.2505], ["C", 0.15, 0.55, 0.2505], ["Si", 0.1, 0.2, 0.2147], ["Si", 0.2, 0.9, 0.2147], ["Si", 0.3, 0.6, 0.2147], ["Si", 0.4, 0.3, 0.2147], ["Si", 0.5, 1.0, 0.2147], ["Si", 0.6, 0.7, 0.2147], ["Si", 0.7, 0.4, 0.2147], ["Si", 0.8, 0.1, 0.2147], ["Si", 0.9, 0.8, 0.2147], ["Si", 1.0, 0.5, 0.2147], ["C", 0.15, 0.05, 0.1789], ["C", 0.45, 0.15, 0.1789], ["C", 0.35, 0.45, 0.1789], ["C", 0.65, 0.55, 0.1789], ["C", 0.55, 0.85, 0.1789], ["C", 0.85, 0.95, 0.1789], ["C", 0.75, 0.25, 0.1789], ["C", 0.05, 0.35, 0.1789], ["C", 0.95, 0.65, 0.1789], ["C", 0.25, 0.75, 0.1789], ["Si", 0.0, 0.0, 0.1431], ["Si", 0.3, 0.1, 0.1431], ["Si", 0.2, 0.4, 0.1431], ["Si", 0.5, 0.5, 0.1431], ["Si", 0.4, 0.8, 0.1431], ["Si", 0.7, 0.9, 0.1431], ["Si", 0.6, 0.2, 0.1431], ["Si", 0.9, 0.3, 0.1431], ["Si", 0.8, 0.6, 0.1431], ["Si", 0.1, 0.7, 0.1431], ["C", 0.25, 0.25, 0.1073], ["C", 0.35, 0.95, 0.1073], ["C", 0.45, 0.65, 0.1073], ["C", 0.55, 0.35, 0.1073], ["C", 0.65, 0.05, 0.1073], ["C", 0.75, 0.75, 0.1073], ["C", 0.85, 0.45, 0.1073], ["C", 0.95, 0.15, 0.1073], ["C", 0.05, 0.85, 0.1073], ["C", 0.15, 0.55, 0.1073], ["Si", 0.0952, 0.1992, 0.0698], ["Si", 0.1962, 0.9039, 0.0716], ["Si", 0.3013, 0.6008, 0.073], ["Si", 0.4037, 0.3026, 0.0704], ["Si", 0.5009, 0.0048, 0.072], ["Si", 0.5974, 0.701, 0.0725], ["Si", 0.6951, 0.3994, 0.0695], ["Si", 0.8024, 0.1014, 0.0697], ["Si", 0.9018, 0.8002, 0.0725], ["Si", 0.9994, 0.4976, 0.0726], ["C", 0.1416, 0.0503, 0.0311], ["C", 0.4538, 0.1534, 0.0333], ["C", 0.3519, 0.4553, 0.0354], ["C", 0.64, 0.5549, 0.034], ["C", 0.55, 0.8531, 0.0381], ["C", 0.8558, 0.946, 0.0348], ["C", 0.7482, 0.2509, 0.0321], ["C", 0.0471, 0.3513, 0.0347], ["C", 0.9493, 0.6481, 0.0383], ["C", 0.2509, 0.7523, 0.0388], ["Si", 0.9964, 0.9707, 0.9915], ["Si", 0.2982, 0.1062, 0.0007], ["Si", 0.2017, 0.3994, 0.0022], ["Si", 0.4822, 0.5329, 0.9961], ["Si", 0.3941, 0.8225, 0.0048], ["Si", 0.7036, 0.889, 0.0034], ["Si", 0.6099, 0.176, 0.9934], ["Si", 0.8921, 0.3255, 0.9965], ["Si", 0.7959, 0.6089, 0.0032], ["Si", 0.1067, 0.6828, 0.0061], ["O", 0.0659, 0.8148, 0.9761], ["O", 0.3322, 0.2083, 0.7424], ["Si", 0.6073, 0.4327, 0.8208], ["O", 0.5804, 0.8577, 0.4538], ["O", 0.8489, 0.4147, 0.6685], ["O", 0.5969, 0.7567, 0.8841], ["O", 0.2478, 0.8293, 0.8971], ["O", 0.6592, 0.0222, 0.9755], ["Y", 0.3987, 0.3011, 0.9033], ["O", 0.0431, 0.3585, 0.4541], ["O", 0.682, 0.6794, 0.6306], ["O", 0.8914, 0.1193, 0.8249], ["O", 0.2138, 0.2553, 0.5827], ["Y", 0.2324, 0.0621, 0.6096], ["O", 0.4925, 0.4736, 0.8566], ["O", 0.3465, 0.4537, 0.6254], ["O", 0.3367, 0.7984, 0.4739], ["O", 0.8387, 0.4741, 0.976], ["O", 0.6674, 0.9932, 0.6383], ["O", 0.9501, 0.899, 0.7693], ["O", 0.3875, 0.455, 0.7072], ["O", 0.1251, 0.4997, 0.679], ["O", 0.593, 0.2416, 0.945], ["Y", 0.7906, 0.181, 0.8986], ["Si", 0.4302, 0.8613, 0.7966], ["O", 0.1618, 0.8614, 0.5686], ["O", 0.6457, 0.2637, 0.6273], ["O", 0.9042, 0.292, 0.5288], ["O", 0.4718, 0.4696, 0.9479], ["O", 0.343, 0.4508, 0.4525], ["Y", 0.2823, 0.7066, 0.5343], ["O", 0.8707, 0.8079, 0.5743], ["O", 0.1728, 0.5115, 0.5584], ["Si", 0.3801, 0.3675, 0.7531], ["O", 0.0001, 0.5963, 0.9051], ["O", 0.7231, 0.5356, 0.7989], ["O", 0.7082, 0.8789, 0.7134], ["O", 0.9811, 0.0424, 0.5564], ["Si", 0.6646, 0.8777, 0.857], ["O", 0.4261, 0.4099, 0.5484], ["O", 0.0404, 0.9425, 0.6359], ["O", 0.1788, 0.6936, 0.7472], ["O", 0.9166, 0.6279, 0.7192], ["Y", 0.5792, 0.5041, 0.5882], ["Y", 0.4992, 0.8115, 0.6353], ["O", 0.3661, 0.9654, 0.8316], ["Y", 0.0126, 0.8064, 0.902], ["O", 0.2739, 0.4545, 0.7834], ["O", 0.1227, 0.6137, 0.8306], ["O", 0.8584, 0.9525, 0.4535], ["O", 0.9412, 0.9911, 0.9414], ["O", 0.2444, 0.4696, 0.8934], ["Si", 0.8329, 0.6737, 0.606], ["O", 0.3072, 0.0176, 0.6759], ["O", 0.3711, 0.7064, 0.8064], ["O", 0.7462, 0.2499, 0.4518], ["O", 0.6994, 0.3141, 0.8448], ["Si", 0.804, 0.2649, 0.6522], ["O", 0.3118, 0.6918, 0.6641], ["O", 0.349, 0.9606, 0.9767], ["O", 0.3947, 0.9269, 0.7494], ["O", 0.8047, 0.5488, 0.5698], ["O", 0.7529, 0.75, 0.9758], ["Si", 0.9696, 0.4778, 0.702], ["O", 0.6529, 0.0261, 0.8767], ["Si", 0.2499, 0.974, 0.8695], ["O", 0.9043, 0.2184, 0.6131], ["O", 0.8006, 0.1513, 0.6918], ["Si", 0.9476, 0.9683, 0.8167], ["Si", 0.8763, 0.1708, 0.562], ["O", 0.7141, 0.1165, 0.5603], ["Y", 0.9775, 0.4951, 0.5229], ["O", 0.4512, 0.1501, 0.4529], ["Si", 0.2854, 0.4001, 0.5765], ["Si", 0.231, 0.6171, 0.7895], ["Y", 0.4103, 0.6464, 0.8969], ["Si", 0.3888, 0.0668, 0.7194], ["O", 0.4599, 0.0486, 0.5944], ["O", 0.9847, 0.3699, 0.7406], ["O", 0.1574, 0.5463, 0.9785], ["Y", 0.7875, 0.741, 0.765], ["O", 0.2588, 0.2577, 0.9742], ["O", 0.4377, 0.6918, 0.9746], ["O", 0.9678, 0.6641, 0.6349], ["O", 0.1257, 0.6472, 0.484], ["O", 0.9052, 0.6316, 0.4562], ["Si", 0.6113, 0.1092, 0.6021], ["Y", 0.8886, 0.3359, 0.8017], ["O", 0.5272, 0.3643, 0.7776], ["O", 0.8379, 0.854, 0.8445], ["Si", 0.6887, 0.0259, 0.6922], ["O", 0.1533, 0.052, 0.4534], ["O", 0.923, 0.2388, 0.9544], ["Y", 0.0857, 0.7672, 0.6868], ["O", 0.2731, 0.1167, 0.8932], ["O", 0.6354, 0.5452, 0.4535], ["O", 0.4629, 0.6968, 0.5783], ["Si", 0.0931, 0.5036, 0.8731], ["O", 0.012, 0.3708, 0.8562], ["Si", 0.2891, 0.5266, 0.6705], ["O", 0.548, 0.1006, 0.7075], ["O", 0.5991, 0.8578, 0.8048], ["O", 0.0907, 0.9533, 0.846], ["Si", 0.0049, 0.9008, 0.585]]}, "structure_after_r2scan": {"lattice_angstrom": [[8.708, 4.354, 0.0], [-4.354, 8.708, 0.0], [0.0, 0.0, 30.424]], "sites_fractional": [["Si", 0.007, 0.9998, 0.4291], ["Si", 0.3035, 0.0994, 0.4285], ["Si", 0.1976, 0.4007, 0.4273], ["Si", 0.4918, 0.4988, 0.427], ["Si", 0.429, 0.8123, 0.4319], ["Si", 0.716, 0.905, 0.4267], ["Si", 0.5995, 0.1997, 0.4276], ["Si", 0.8958, 0.2977, 0.4276], ["Si", 0.7773, 0.5937, 0.4255], ["Si", 0.0705, 0.6767, 0.4367], ["C", 0.2492, 0.2495, 0.3939], ["C", 0.3565, 0.95, 0.3944], ["C", 0.4496, 0.6545, 0.3944], ["C", 0.547, 0.3494, 0.393], ["C", 0.6543, 0.0521, 0.3927], ["C", 0.75, 0.7497, 0.3919], ["C", 0.8443, 0.4469, 0.3926], ["C", 0.9526, 0.1491, 0.3938], ["C", 0.0528, 0.8404, 0.3982], ["C", 0.143, 0.5508, 0.3947], ["Si", 0.1007, 0.1998, 0.3577], ["Si", 0.2031, 0.8955, 0.3601], ["Si", 0.2972, 0.6036, 0.3591], ["Si", 0.3984, 0.2995, 0.3575], ["Si", 0.5023, 0.0007, 0.3576], ["Si", 0.5983, 0.701, 0.3571], ["Si", 0.6966, 0.398, 0.3569], ["Si", 0.8021, 0.1011, 0.3574], ["Si", 0.903, 0.7978, 0.3583], ["Si", 0.997, 0.4996, 0.3576], ["C", 0.15, 0.05, 0.322], ["C", 0.45, 0.15, 0.322], ["C", 0.35, 0.45, 0.322], ["C", 0.65, 0.55, 0.322], ["C", 0.55, 0.85, 0.322], ["C", 0.85, 0.95, 0.322], ["C", 0.75, 0.25, 0.322], ["C", 0.05, 0.35, 0.322], ["C", 0.95, 0.65, 0.322], ["C", 0.25, 0.75, 0.322], ["Si", 0.0, 0.0, 0.2862], ["Si", 0.3, 0.1, 0.2862], ["Si", 0.2, 0.4, 0.2862], ["Si", 0.5, 0.5, 0.2862], ["Si", 0.4, 0.8, 0.2862], ["Si", 0.7, 0.9, 0.2862], ["Si", 0.6, 0.2, 0.2862], ["Si", 0.9, 0.3, 0.2862], ["Si", 0.8, 0.6, 0.2862], ["Si", 0.1, 0.7, 0.2862], ["C", 0.25, 0.25, 0.2505], ["C", 0.35, 0.95, 0.2505], ["C", 0.45, 0.65, 0.2505], ["C", 0.55, 0.35, 0.2505], ["C", 0.65, 0.05, 0.2505], ["C", 0.75, 0.75, 0.2505], ["C", 0.85, 0.45, 0.2505], ["C", 0.95, 0.15, 0.2505], ["C", 0.05, 0.85, 0.2505], ["C", 0.15, 0.55, 0.2505], ["Si", 0.1, 0.2, 0.2147], ["Si", 0.2, 0.9, 0.2147], ["Si", 0.3, 0.6, 0.2147], ["Si", 0.4, 0.3, 0.2147], ["Si", 0.5, 1.0, 0.2147], ["Si", 0.6, 0.7, 0.2147], ["Si", 0.7, 0.4, 0.2147], ["Si", 0.8, 0.1, 0.2147], ["Si", 0.9, 0.8, 0.2147], ["Si", 1.0, 0.5, 0.2147], ["C", 0.15, 0.05, 0.1789], ["C", 0.45, 0.15, 0.1789], ["C", 0.35, 0.45, 0.1789], ["C", 0.65, 0.55, 0.1789], ["C", 0.55, 0.85, 0.1789], ["C", 0.85, 0.95, 0.1789], ["C", 0.75, 0.25, 0.1789], ["C", 0.05, 0.35, 0.1789], ["C", 0.95, 0.65, 0.1789], ["C", 0.25, 0.75, 0.1789], ["Si", 0.0, 0.0, 0.1431], ["Si", 0.3, 0.1, 0.1431], ["Si", 0.2, 0.4, 0.1431], ["Si", 0.5, 0.5, 0.1431], ["Si", 0.4, 0.8, 0.1431], ["Si", 0.7, 0.9, 0.1431], ["Si", 0.6, 0.2, 0.1431], ["Si", 0.9, 0.3, 0.1431], ["Si", 0.8, 0.6, 0.1431], ["Si", 0.1, 0.7, 0.1431], ["C", 0.25, 0.25, 0.1073], ["C", 0.35, 0.95, 0.1073], ["C", 0.45, 0.65, 0.1073], ["C", 0.55, 0.35, 0.1073], ["C", 0.65, 0.05, 0.1073], ["C", 0.75, 0.75, 0.1073], ["C", 0.85, 0.45, 0.1073], ["C", 0.95, 0.15, 0.1073], ["C", 0.05, 0.85, 0.1073], ["C", 0.15, 0.55, 0.1073], ["Si", 0.096, 0.1985, 0.07], ["Si", 0.1964, 0.9029, 0.0713], ["Si", 0.3018, 0.6002, 0.0729], ["Si", 0.4041, 0.3019, 0.0704], ["Si", 0.5014, 0.0037, 0.0718], ["Si", 0.5977, 0.7003, 0.0724], ["Si", 0.6957, 0.3989, 0.0699], ["Si", 0.8026, 0.1004, 0.0698], ["Si", 0.9024, 0.7999, 0.0723], ["Si", 0.9999, 0.4977, 0.0727], ["C", 0.1417, 0.0497, 0.0313], ["C", 0.4548, 0.1527, 0.0333], ["C", 0.3528, 0.4544, 0.0355], ["C", 0.6418, 0.5534, 0.0344], ["C", 0.5502, 0.8516, 0.0381], ["C", 0.8564, 0.9456, 0.0347], ["C", 0.7483, 0.2502, 0.033], ["C", 0.0488, 0.3512, 0.0357], ["C", 0.9501, 0.6474, 0.0383], ["C", 0.2518, 0.751, 0.0387], ["Si", 0.9962, 0.9723, 0.9909], ["Si", 0.2987, 0.1045, 0.0012], ["Si", 0.2022, 0.3985, 0.0025], ["Si", 0.4854, 0.5304, 0.9969], ["Si", 0.395, 0.8192, 0.0046], ["Si", 0.7043, 0.8867, 0.0037], ["Si", 0.6125, 0.1747, 0.9941], ["Si", 0.8946, 0.3225, 0.9988], ["Si", 0.7976, 0.6057, 0.0034], ["Si", 0.1074, 0.6824, 0.0063], ["O", 0.0673, 0.8147, 0.9764], ["O", 0.3657, 0.1897, 0.7417], ["Si", 0.635, 0.4105, 0.822], ["O", 0.5803, 0.858, 0.4536], ["O", 0.875, 0.4013, 0.6732], ["O", 0.6301, 0.7354, 0.8826], ["O", 0.2691, 0.8162, 0.898], ["O", 0.6615, 0.0207, 0.9759], ["Y", 0.4097, 0.2952, 0.9042], ["O", 0.045, 0.3573, 0.4537], ["O", 0.6965, 0.6785, 0.6324], ["O", 0.9209, 0.0952, 0.8152], ["O", 0.2535, 0.2489, 0.5805], ["Y", 0.2675, 0.0566, 0.609], ["O", 0.5196, 0.4517, 0.8579], ["O", 0.3704, 0.4495, 0.6257], ["O", 0.3381, 0.7916, 0.4738], ["O", 0.8423, 0.4696, 0.9767], ["O", 0.6908, 0.978, 0.643], ["O", 0.0018, 0.8647, 0.7669], ["O", 0.4133, 0.4405, 0.7078], ["O", 0.1511, 0.4796, 0.6783], ["O", 0.6018, 0.2361, 0.9447], ["Y", 0.8016, 0.1655, 0.9029], ["Si", 0.4541, 0.842, 0.7974], ["O", 0.1934, 0.8466, 0.5709], ["O", 0.6767, 0.2461, 0.6314], ["O", 0.9294, 0.2818, 0.5314], ["O", 0.4831, 0.4639, 0.9491], ["O", 0.345, 0.4508, 0.452], ["Y", 0.3038, 0.687, 0.5337], ["O", 0.9022, 0.8026, 0.5792], ["O", 0.1742, 0.507, 0.5634], ["Si", 0.4104, 0.3495, 0.753], ["O", 0.0161, 0.5919, 0.9017], ["O", 0.7493, 0.516, 0.801], ["O", 0.7641, 0.861, 0.716], ["O", 0.0205, 0.0357, 0.561], ["Si", 0.6947, 0.8569, 0.8548], ["O", 0.4268, 0.4483, 0.5455], ["O", 0.0802, 0.9334, 0.6395], ["O", 0.2209, 0.6638, 0.745], ["O", 0.9524, 0.6021, 0.7261], ["Y", 0.5932, 0.5182, 0.5876], ["Y", 0.5097, 0.8126, 0.6374], ["O", 0.3958, 0.9468, 0.8333], ["Y", 0.0315, 0.8015, 0.9021], ["O", 0.3056, 0.4311, 0.7853], ["O", 0.141, 0.5927, 0.8271], ["O", 0.8588, 0.9525, 0.4534], ["O", 0.9446, 0.9854, 0.9396], ["O", 0.2637, 0.4682, 0.893], ["Si", 0.8523, 0.6717, 0.6109], ["O", 0.3654, 0.0038, 0.6738], ["O", 0.3943, 0.6879, 0.809], ["O", 0.7475, 0.2508, 0.4523], ["O", 0.7279, 0.2913, 0.8451], ["Si", 0.8346, 0.2523, 0.6552], ["O", 0.3371, 0.6824, 0.6657], ["O", 0.3494, 0.9588, 0.9774], ["O", 0.4136, 0.9075, 0.7504], ["O", 0.8242, 0.5483, 0.5737], ["O", 0.7537, 0.7472, 0.9766], ["Si", 0.0033, 0.4571, 0.7049], ["O", 0.6862, 0.0039, 0.8755], ["Si", 0.2755, 0.9592, 0.8698], ["O", 0.9389, 0.2144, 0.6161], ["O", 0.8384, 0.1339, 0.6933], ["Si", 0.9831, 0.9462, 0.8122], ["Si", 0.9109, 0.1611, 0.5657], ["O", 0.7527, 0.0981, 0.5652], ["Y", 0.9872, 0.4912, 0.5248], ["O", 0.4521, 0.1507, 0.4528], ["Si", 0.2997, 0.4042, 0.5774], ["Si", 0.2602, 0.5931, 0.7895], ["Y", 0.437, 0.6349, 0.8963], ["Si", 0.4292, 0.0485, 0.7207], ["O", 0.4937, 0.0413, 0.5943], ["O", 0.0243, 0.345, 0.742], ["O", 0.1571, 0.5451, 0.9789], ["Y", 0.818, 0.7142, 0.7681], ["O", 0.2594, 0.256, 0.9748], ["O", 0.4407, 0.6879, 0.9746], ["O", 0.9776, 0.6616, 0.6438], ["O", 0.1305, 0.6401, 0.4851], ["O", 0.9081, 0.6316, 0.4568], ["Si", 0.6451, 0.0947, 0.6056], ["Y", 0.9197, 0.3136, 0.802], ["O", 0.557, 0.3463, 0.7778], ["O", 0.8668, 0.8346, 0.8396], ["Si", 0.7297, 0.0065, 0.6959], ["O", 0.1543, 0.0521, 0.4531], ["O", 0.9304, 0.2258, 0.9593], ["Y", 0.0976, 0.7645, 0.6952], ["O", 0.2955, 0.1037, 0.8929], ["O", 0.6369, 0.5457, 0.4533], ["O", 0.4838, 0.7072, 0.578], ["Si", 0.1117, 0.4942, 0.872], ["O", 0.0359, 0.3542, 0.8584], ["Si", 0.3132, 0.5185, 0.6725], ["O", 0.5931, 0.0749, 0.7172], ["O", 0.6233, 0.8375, 0.8038], ["O", 0.1181, 0.9394, 0.8454], ["Si", 0.0405, 0.8908, 0.589]]}, "definitions": "The barrier for holes is the channel's valence edge less the insulator's, and that for electrons is the insulator's conduction edge less the channel's. By our own rule, the glass's valence edge passes over one filled level for every 20 anions, which in oxides usually puts it 0.2 to 0.7 eV under the highest, and with nitrogen can put it further. Its conduction edge passes over up to as many empty levels that are spread over fewer than ten atoms.", "run_times": ["r²SCAN and HSE06 on the channel's crystal in our DFT code (8 atoms): 9 s on 16 vCPUs (AMD EPYC).", "melt, quench and vibrations of the glass with PET-MAD, 6 runs (112 atoms): 1,840 to 2,457 s each on 4 vCPUs (AMD EPYC).", "r²SCAN relaxation of the glass in our DFT code, 6 runs (112 atoms): 93 to 392 s each on 16 vCPUs (AMD EPYC, Intel Xeon).", "levels of the glass in our DFT code, once with HSE06 and twice with dielectric-dependent PBE0, 6 runs (112 atoms): 180 to 493 s each on 16 vCPUs (AMD EPYC, Intel Xeon).", "melt and quench of the insulator on the channel with PET-MAD, 10 runs (234 atoms): 1,128 to 1,567 s each on 16 vCPUs (AMD EPYC).", "r²SCAN relaxation of the stack in our DFT code, 10 runs (234 atoms): 71 to 448 s each on 16 vCPUs (AMD EPYC, Intel Xeon)."]}